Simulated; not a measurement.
{"formula": "BaTiO3", "space_group": "P4mm", "property": "point defect", "of": {"defect": "As on O's site", "site": ["O", "1b", 0.5, 0.5, 0.0391]}, "method": {"name": "DD-RSH-CAM supercell at one k-point, with the atoms relaxed from where r²SCAN left them after a search in PBEsol, and corrected for its size, with r²SCAN's changes of energy in a larger supercell of 130 atoms", "program": "VASP 6.6.1, with our DFT code for the band gap and the permittivities, and pydefect 0.10.1 for the correction", "known_error": "This sort of defect wasn't checked systematically, but donors' levels deeper than 0.1 eV were 0.4 eV from measured ones on average, and anion vacancies' 0.2 eV; those tests had no larger supercell and no relaxation in the hybrid. This method failed a later check on impurities of many sorts, though it would have passed without the cases in Ge. It missed 6 of 24 measured levels, and we allowed at most a fifth. With each missed one put at a band edge, it was off by 19% of the gap on average, and a guess of mid-gap by 28%. That leaves out 82 more, which it hadn't settled or hadn't been run for. Of the 17 in hosts other than Ge it missed 3, and was off by 14%, against that guess's 25%."}, "notes": ["The remaining notes are on the crystal's structure and ground state.", "The gap in r²SCAN is typically 20 to 30% too narrow, by our tests."], "caution": "Some of these results are doubtful; see the notes after them.", "values": {"host_band_gap_eV": 4.34, "stable_charges": [3, 1, -1], "further_charges_may_be_stable": true, "transition_levels": [{"charges": "+3/+1", "above_valence_band_eV": 2.96, "below_conduction_band_eV": 1.38}, {"charges": "+1/-1", "above_valence_band_eV": 2.98, "below_conduction_band_eV": 1.36}]}, "structure": {"cell": {"a": 3.972, "c": 4.113}, "sites": [["Ba", "1a", 0, 0, 0], ["Ti", "1b", 0.5, 0.5, 0.4819], ["O", "1b", 0.5, 0.5, 0.0391], ["O", "2c", 0.5, 0, 0.5222]], "relaxed_in": "r²SCAN", "starting_structure": "a measured one from the Crystallography Open Database"}, "ground_state": {"method": "r²SCAN", "program": "our DFT code", "energy_above_hull_meV_per_atom": 0, "magnetic_order": "none"}, "notes_on_the_results": {"notes": ["By its imaginary polar vibration the perfect crystal would distort at 0 K, and these numbers are for the undistorted form.", "Charges from +3 to −1 were calculated, in a supercell of 60 atoms whose images lie 9.8 Å apart. There, at one mean-value k-point, away from Γ, VASP relaxed 44 defect structures with PBEsol, and then, with r²SCAN, the best at each charge that the defect held. A relaxation stops, often at its first step in the second functional, once it is predicted to gain under 4 meV more in the first or 8 meV in the second, and that gain is counted. One that runs out of steps may have up to 50 meV left. The size correction (after Kumagai and Oba) uses a static permittivity taken as 21 to over 200 by axis. In our DFT code's perturbation theory with r²SCAN a polar vibration is imaginary, at 129i cm⁻¹, so the crystal has no static permittivity of its own, and that vibration is taken as real and very soft. Each of two sites of O had its own search through the charges. The numbers here are for the site O1, on which the defect costs least in r²SCAN, to within 0.05 eV, at a charge of 0.", "VASP then relaxed the perfect cell and five of the defect's structures in DD-RSH-CAM, on the same lattice. The perfect cell's atoms moved by up to 0.03 Å, which gained 0.13 eV, and the defect's structures were given the same moves beforehand. The valence-band top is the perfect cell's highest level, moved by r²SCAN's step from its k-point to the true top. The gap of 4.34 eV is DD-RSH-CAM's by our DFT code on r²SCAN's structure, plus the 0.06 eV by which relaxing widened it at the cell's k-point. DD-RSH-CAM's share of exact exchange falls from 100% at short range to 18% at long range, which is the inverse of the crystal's electronic permittivity, and is half way between at 0.3 Å. Where a band edge is made of d levels whose shell isn't full, DD-RSH-CAM's gap can be far too wide: by 1 to 3 eV in the monoxides from MnO to NiO (Liu et al., 2020, J. Phys.: Condens. Matter 32, 015502). In our tests it is 0.7 eV too wide in TiO₂, whose shell is empty, and in LiCoO₂, whose cobalt has no moment, it is 6.5 eV where HSE06 gives 4.2.", "With r²SCAN, VASP also relaxed the states that are stable or nearly so in a larger supercell, of 130 atoms whose images lie 12.6 Å apart, and corrected them likewise. That changed their energies by −0.22 eV at +3, −0.13 eV at +2, −0.12 eV at +1, +0.03 eV at 0 and 0.00 eV at −1. DD-RSH-CAM wasn't run in that cell, and its energies at those charges are given the same changes. A still larger cell might move a level by up to as much again, either way.", "As the Fermi level rises through the gap, the defect's charge goes from +3 to +1, then −1. (+3/+1) lies 2.96 eV above the valence-band top and 1.38 eV below the conduction-band bottom. It takes more than one electron at once (negative U), and there the charge +2 lies 0.15 eV higher. (+1/−1) lies 2.98 eV above the valence-band top and 1.36 eV below the conduction-band bottom. It takes more than one electron at once, but there the charge 0 lies 0.03 eV higher, so near that a negative U isn't shown.", "Counting from the valence-band top, the study from r²SCAN's energies, in HSE06's gap of 3.3 eV, has (+3/+1) at 2.32 eV; (+1/0) at 2.32 eV; (0/−1) at 2.35 eV. That puts (+3/+1) 0.99 eV, (+1/0) 0.99 eV and (0/−1) 0.96 eV below HSE06's conduction-band bottom.", "At a charge of −1, it has 2 Ti at 2.24 to 2.35 Å and 4 Ba at 2.95 Å, where O had 2 Ti at 1.78 to 2.34 Å and 4 Ba at 2.82 Å. At a charge of +1, it has 1 O at 1.90 Å and 1 Ti at 2.30 Å, where O had 1 Ti at 1.78 Å, and one O atom has moved 0.8 Å towards the defect's site. At a charge of +3, it has 2 O at 1.80 Å, where O had 1 Ti at 1.78 Å (of which 1 Ti is now 2.25 Å away), and lies 1.0 Å off the site, and one Ti atom has moved 0.9 Å away from the defect's site.", "The defect's own relaxation in DD-RSH-CAM gained 0.15 eV at +3, 0.12 eV at +2, 0.08 eV at +1, 0.11 eV at 0 and 0.07 eV at −1.", "The following capture's numbers are only for information, and aren't settled, since one of its two states isn't counted as stable. At a charge of −1 the defect can capture a hole from the valence-band top, which frees 2.95 eV. The atoms then move, by 1.9 amu^½ Å in mass-weighted distance, and give 0.86 eV to phonons, so the emission peaks at 2.09 eV. Of that relaxation, 0.36 eV is the correction for the cell's size, mostly for the ions' polarisation beyond it. The motion and its forces are only those within the cell. By the forces that set off that motion, the phonons' mean energy is 62 meV, and so the Huang–Rhys factor is 14. That makes the band 0.54 eV wide at half its height in the cold, and 0.59 eV at 300 K. The two states' parabolas cross 1.3 eV up, which is the classical barrier to capture without light. Any error in DD-RSH-CAM's gap passes into these energies. This capture is at the level (0/−1), 2.95 eV above the valence-band top and 1.39 eV below the conduction-band bottom. That isn't among the levels above, since the state at a charge of 0 misses being stable by 0.03 eV where it comes nearest. In that state, with one unpaired electron and 52% of the atoms' spin on one As, it has 2 Ti at 2.33 to 2.40 Å and 4 Ba at 2.93 to 2.99 Å, where O had 2 Ti at 1.78 to 2.34 Å and 4 Ba at 2.82 Å.", "The levels on the other site are only for information, and are from r²SCAN's energies in the first supercell, counted from HSE06's valence-band top. On O2 it costs 0.07 eV more in mid-gap, and has (+3/+1) at 2.23 eV; (+1/0) at 2.40 eV; (0/−1) at 2.52 eV.", "No charge more positive than +3 was calculated, though it may reach one, so a level may be missing. Only the nearest neighbours are listed, so longer bonds may be left out. An element's sites are numbered in the order in which the structure lists them.", "In r²SCAN another spin lay about as low at a charge of +1. The hybrid wasn't run with that spin, so such a charge may be more stable than it seems here.", "Another form of this crystal is 2 meV per atom lower, so this one may be unstable to a distortion that this supercell can't hold.", "The functionals r²SCAN, HSE06 and DD-RSH-CAM agree that this defect can turn positive (a donor level) or negative (an acceptor level), but not on its charges: in r²SCAN it is stable at a charge of +3, +1, 0 and −1; in HSE06 and DD-RSH-CAM at +3, +1 and −1. A level counts here however deep it is, and needn't dope the crystal. Further charges may be stable in each. Of the levels that can be compared, (+3/+1) differs most: r²SCAN, HSE06 and DD-RSH-CAM put it 70%, 72% and 68% of the way up their gaps, and differ by 4% of the gap. These results aren't independent: each hybrid starts from r²SCAN's structures and spins and tries no other charge, and r²SCAN takes HSE06's band edges."]}, "run_times": {"this_property": ["Our DFT code, r²SCAN DFPT permittivity and Born charges with their ground state (5 atoms, 250 k-points, further k-points of its own for the field's response): 17 s on 4 vCPUs (Intel Xeon).", "Our DFT code, RPA@r²SCAN dielectric matrix at one q-point with its ground state (5 atoms, 8 k-points, 582 empty bands, 150 eV screening cutoff): 5 s on 4 vCPUs (AMD EPYC).", "Our DFT code, DD-RSH-CAM single point (5 atoms, 128 k-points): 12 s on 16 vCPUs (AMD EPYC).", "Our DFT code, r²SCAN single point (5 atoms, 128 k-points): 5 s on 4 vCPUs (AMD EPYC).", "Our DFT code, HSE06 single point (5 atoms, 128 k-points): 11 s on 16 vCPUs (AMD EPYC).", "Our DFT code, r²SCAN single point with band energies (5 atoms, 250 k-points, bands at 4 k-points): 5 s on 4 vCPUs (AMD EPYC).", "Our DFT code, r²SCAN DFPT Γ-point phonons, permittivity and Born charges with their ground state (5 atoms, 250 k-points, further k-points of its own for the field's response): 31 s on 4 vCPUs (Intel Xeon).", "pydefect, finite-size charge corrections, 56 runs: 2 to 5 s each on 4 vCPUs, summing to 3.0 min.", "Its runs, timed or not, include those on the perfect crystal, and the semilocal search for the defect's structures."]}}